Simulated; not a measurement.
{"step": "SiF2N(CH3)2* → N(CH3)2* + SiF2*", "face": "NbSi₂(10-12)", "about": "Part of a network of reactions for the thermal atomic layer deposition of NbSi2 on itself. The slab was cut from the crystal at rev-vdW-DF2's lattice (a = 4.810, c = 6.607 Å), and is 7.6 Å thick, with its lowest 52% of atoms held and Si outermost. In rev-vdW-DF2 it had the lowest surface energy, by only 1 to 3%, of 24 endings of 6 low-index faces that aren't polar, each in its smallest cell, at chemical potentials midway between those of the film's equilibria with its two neighbouring solids. In rev-vdW-DF2's tests of this slab with Cl, CO and an adatom, a finer k-mesh than the energies' moved an energy of adsorption by up to 0.006 eV (0.5%), a wider cell (where the site was the same) by 0.01 eV (1.0%), and more held layers by 0.03 eV (2.5%), where the percentages are of those energies' mean size.", "method": "Plane-wave PAW DFT in our DFT code. rev-vdW-DF2 made the structures and vibrations, from starts that learned potentials proposed, and r²SCAN+rVV10, optB88-vdW and RPBE are single points on those structures. optB88-vdW is close kin to rev-vdW-DF2, so their agreement shows little, and RPBE has no dispersion, so it binds large fragments too weakly. A star marks what is adsorbed. Each fragment is alone in its cell on a clean face, where a film that grows is crowded and rough. Energies are electronic, with no zero-point energy unless they say so. The slab is Nb27Si60, with its lowest 45 atoms held, in a cell of 1.53 nm² by 25 Å, with a dipole correction. Its k-mesh is 2×2 shifted for structures and 3×3 shifted for energies, which are extrapolated from a Gaussian smearing of 0.2 eV. Each energy had a search for lower electronic states. rev-vdW-DF2's also tested for a magnet, and the other methods have spin only where it found one. Wavenumbers are with the slab held still, so by the reduced mass the stretch of a bond to one of its atoms is too low, by up to about half where that atom is much the lighter. Reactants and products are each at their lowest found, and apart, from runs that aren't among those timed here. Atoms count as bonded within 1.22 times the sum of their covalent radii plus 0.1 Å, and hollows of different stacking aren't told apart.", "search": "The learned potential PET-MAD began 18 scans and 40 guesses with the bonds half made, and refined the lowest, which it also tried at 24 other places. Another learned potential climbed from 32 copies of the lowest tops. DFT tried 4 of the lowest paths, and a lower one may exist. Moves between sites and conformers are taken to be faster than the step. One calculator jumped between all these structures, which is the likely cause of any warning on its trajectory's energy.", "known_errors": ["Against 15 barriers of small molecules on Ru, Rh, Ir and NiAl, derived from measurements (three are those of functionals that match molecular beams, one of them RPBE), the mean absolute error was 0.41 eV (46% of the mean size) in rev-vdW-DF2, 0.50 (55%) in r²SCAN+rVV10, 0.35 (39%) in optB88-vdW and 0.16 (18%) in RPBE. On average rev-vdW-DF2 put the 7 from the gas 0.56 eV (77%) too low, the 5 splittings on the surface 0.29 eV (31%) too low and the 3 recombinations 0.28 eV (22%) too high. In rev-vdW-DF2, 29 differences between them of over 0.2 eV (0.87 on average) were 58% off, and 86% had the right sign. So rev-vdW-DF2 missed our pass mark (0.2 eV and 25%, with differences under 50% off and 85% right in sign). RPBE met it. Trends between faces are barely tested. No measured case had a halogen, a precursor or a large ligand, or was on Mo or a silicide.", "A random 162 steps were searched again on PET-MAD alone, about three times as hard and from another seed. In rev-vdW-DF2 its top was over 0.1 eV lower (about 14% of a typical barrier) in 24, and that much higher in 11. Only 10 of the lower ones were converged saddles that lead to the products, and those were at most 0.5 eV lower.", "As a test of the program alone, VASP made r²SCAN+rVV10 single points on the same structures for 1099 steps of smaller fragments without spin. Its barriers differed from our DFT code's by a mean 0.004 eV (0.6% of their mean size), and by at most 0.03."], "outcome": "The top is a saddle that was converged on DFT's forces, with a negative curvature along its mode. DFT relaxations from its two sides gave the structures before and after it. Those could stop at 0.05 eV/Å, so either may be a shelf and no true minimum.", "top_above_the_reactants_eV": {"rev-vdW-DF2": 0.99, "r²SCAN+rVV10": 1.08, "optB88-vdW": 0.99, "RPBE": 0.94, "range": "0.14 eV, 14% of their mean size (0.09 eV without RPBE)"}, "reaction_energy_eV": {"rev-vdW-DF2": 0.35, "r²SCAN+rVV10": 0.45, "optB88-vdW": 0.37, "RPBE": 0.38, "range": "0.10 eV, 26% of their mean size (0.10 eV without RPBE)", "signs": "agree"}, "rates": {"about": "By transition-state theory, at kT/h over the highest in free energy of the top and the two sides, with no tunnelling, diffusion or count of equivalent paths. Where two fragments meet, a constant is per site, and is to be multiplied by both coverages. The adsorbate's atoms vibrate harmonically on a rigid slab, with imaginary modes and those under 50 cm⁻¹ raised to that, which understates the entropy of what is loosely bound.", "°C": [200, 300, 400], "forward": {"rev-vdW-DF2_zero_point_change_to_the_top_eV": -0.05, "rev-vdW-DF2_prefactor_over_the_top_at_300_°C_per_s": "2.9e+13", "log10_rate_constant_per_s": {"rev-vdW-DF2": [3.4, 5.2, 6.5], "r²SCAN+rVV10": [2.4, 4.4, 5.8], "optB88-vdW": [3.4, 5.2, 6.5], "RPBE": [3.9, 5.7, 6.9], "range": [1.5, 1.3, 1.1], "range_without_RPBE": [1.0, 0.8, 0.7]}}, "backward": {"rev-vdW-DF2_zero_point_change_to_the_top_eV": -0.02, "rev-vdW-DF2_prefactor_over_the_top_at_300_°C_per_s": "8.2e+12", "log10_rate_constant_per_s": {"rev-vdW-DF2": [6.3, 7.5, 8.3], "r²SCAN+rVV10": [6.3, 7.5, 8.3], "optB88-vdW": [6.5, 7.7, 8.5], "RPBE": [7.1, 8.2, 8.9], "range": [0.8, 0.7, 0.6], "range_without_RPBE": [0.2, 0.2, 0.2]}}}, "in_rev-vdW-DF2": {"apart": {"SiF2N(CH3)2*": "N to 1 Si; Si to 1 Nb and 1 Si", "N(CH3)2*": "N to 1 Nb and 1 Si", "SiF2*": "Si to 1 Nb and 1 Si"}, "along_the_path": {"before": {"eV_against_the_top_on_the_structures_mesh": -0.72, "parting_N5–Si10_Å": 1.9, "bonded": "N to 1 Si; Si to 1 Nb and 1 Si"}, "top": {"eV_against_the_top_on_the_structures_mesh": 0.0, "parting_N5–Si10_Å": 2.77, "bonded": "N to 1 Si; Si to 1 Nb and 1 Si"}, "after": {"eV_against_the_top_on_the_structures_mesh": -0.71, "parting_N5–Si10_Å": 4.01, "bonded": "N to 1 Nb and 1 Si; Si to 1 Nb and 1 Si"}}, "at_the_top": {"bonds_to_the_slab_Å": {"N5–Si(s)": [1.79], "Si10–Nb(s)": [2.47], "Si10–Si(s)": [2.74]}, "own_bonds_Å": {"C1–N5": 1.47, "N5–C6": 1.46, "Si10–F11": 1.61, "Si10–F12": 1.61}, "bader_charge_e": -0.82, "bader_charges_e": {"C1": 0.32, "N5": -1.41, "C6": 0.33, "Si10": 1.58, "F11": -0.87, "F12": -0.86}, "work_function_eV": {"clean": 4.98, "with_it": 4.64}, "d_band_centre_of_the_bonded_atoms_when_clean_eV": 0.64, "largest_move_of_a_slab_atom_Å": 0.12, "wavenumbers_cm-1": "208i 46 64 77 109 122 152 166 192 211 254 269 284 295 371 510 810 832 921 1033 1074 1118 1131 1229 1392 1412 1416 1428 1437 1459 2903 2910 2956 2969 3005 3008", "structure_Å": "C1 0.00 0.00 2.45; H2 -0.40 -0.37 3.41; H3 0.32 -0.86 1.85; H4 0.88 0.63 2.66; N5 -1.05 0.76 1.75; C6 -1.55 1.87 2.55; H7 -2.41 2.34 2.05; H8 -0.78 2.64 2.71; H9 -1.88 1.50 3.53; Si10 -2.91 -1.28 1.59; F11 -3.97 -0.23 2.20; F12 -2.37 -1.95 2.95; Si(s) -1.47 0.45 0.04; Nb(s) -2.35 -1.89 -0.74"}}, "run_times": ["a search for a fragment's poses with the learned potential PET-MAD (99 atoms): 712 s on 16 vCPUs (AMD EPYC).", "a search for a step's saddles with the learned potential PET-MAD (99 atoms): 1,137 s on 16 vCPUs (Intel Xeon).", "rev-vdW-DF2 search for a saddle and its ends in our DFT code, with the learned potential PET-MAD choosing the steps, 2 runs (99 atoms): 673 to 891 s each on 16 vCPUs (AMD EPYC, Intel Xeon).", "rev-vdW-DF2 relaxation of a slab in our DFT code (87 atoms): 33 s on 16 vCPUs (AMD EPYC).", "rev-vdW-DF2 single point on a slab in our DFT code, with a search for lower electronic states, 3 runs (87 to 99 atoms): 16 to 440 s each on 16 vCPUs (AMD EPYC, Intel Xeon).", "r²SCAN+rVV10 single point on a slab in our DFT code, with a search for lower electronic states, 2 runs (87 to 99 atoms): 89 to 165 s each on 16 vCPUs (AMD EPYC).", "optB88-vdW single point on a slab in our DFT code, with a search for lower electronic states, 2 runs (87 to 99 atoms): 48 to 101 s each on 16 vCPUs (AMD EPYC, Intel Xeon).", "RPBE single point on a slab in our DFT code, with a search for lower electronic states, 2 runs (87 to 99 atoms): 24 to 75 s each on 16 vCPUs (AMD EPYC, Intel Xeon).", "searches for saddles and their ends with a learned potential, and not DFT (99 atoms): 45 s on one shared H100.", "rev-vdW-DF2 force constants of an adsorbate by finite differences in our DFT code, 2 runs (99 atoms): 564 to 1,218 s each on 16 vCPUs (AMD EPYC, Intel Xeon)."]}